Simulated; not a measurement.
{"formula": "AuPO4", "space_group": "C2/c", "property": "Bader charges", "method": {"name": "r²SCAN, with Bader's analysis of the density", "program": "our DFT code", "known_error": "In our tests on over 100 crystals, our DFT code's and VASP's mean charges of an element differed by 0.01 e in the median, and by about 0.3 e at most, in perchlorates, where our DFT code's match a calculation with all the electrons."}, "notes": ["A Bader charge is not an oxidation state: in a salt it's usually smaller, and in an alloy it also counts how the atoms share the space.", "Our own script averages the atoms' charges, and gives any maximum of the density on a bond between two like atoms of a non-metal or metalloid to those atoms.", "The values leave out spin–orbit coupling.", "The remaining notes are on the crystal's structure and ground state.", "In our tests on compounds of Rh, Ir, Pd, Pt or Au with oxygen or a halogen, the gap in r²SCAN was typically 30 to 50% narrower than HSE06's, which may itself be too wide."], "values": {"mean_charges_e": {"Au": 1.39, "P": 3.86, "O": -1.31}, "mean_basin_volumes_Å3": {"Au": 19.2, "P": 2.8, "O": 15.4}}, "structure": {"cell": {"a": 7.725, "b": 5.753, "c": 7.726, "beta": 97.77}, "sites": [["Au", "4c", 0.25, 0.25, 0], ["P", "4e", 0, 0.0757, 0.25], ["O", "8f", 0.0204, 0.2264, 0.0882], ["O", "8f", 0.1694, 0.0686, 0.7859]], "relaxed_in": "r²SCAN", "starting_structure": "a calculated one from the Materials Project"}, "ground_state": {"method": "r²SCAN", "program": "our DFT code", "energy_above_hull_meV_per_atom": 0, "magnetic_order": "none"}, "run_times": {"this_property": ["Our DFT code, r²SCAN single point with Bader charges (12 atoms, 240 k-points): 40 s on 4 vCPUs (AMD EPYC)."]}}